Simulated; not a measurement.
{"formula": "BaPtCl6", "space_group": "C2/c", "property": "point defect", "of": {"defect": "interstitial H"}, "method": {"name": "DD-RSH-CAM supercell at one k-point, with the atoms held where r²SCAN+rVV10 left them after a search in PBEsol, and corrected for its size", "program": "VASP 6.6.1, with our DFT code for the band gap and the permittivities, and pydefect 0.10.1 for the correction", "known_error": "Hydrogen's levels were 0.13 eV from measured ones on average in eight semiconductors, though in wide gaps it came out deep where a shallow state is also seen."}, "notes": ["Charges from +1 to −1 were calculated, in a supercell of 48 atoms whose images lie 9.6 Å apart. There, at one mean-value k-point, away from Γ, VASP relaxed twelve defect structures with PBEsol, and then, with r²SCAN+rVV10, the best at each charge that the defect held. A relaxation stops, often at its first step in the second functional, once it is predicted to gain under 4 meV more in the first or 8 meV in the second, and that gain is counted. One that runs out of steps may have up to 50 meV left. The size correction (after Kumagai and Oba) uses a static permittivity of 5.9 to 6.4 by axis.", "Only its likeliest places were calculated, so a lower one may have been missed. Only the nearest neighbours are listed, so longer bonds may be left out.", "The remaining notes are on the crystal's structure and ground state.", "In our tests on compounds of Rh, Ir, Pd, Pt or Au with oxygen or a halogen, the gap in r²SCAN+rVV10 was typically 30 to 50% narrower than HSE06's, which may itself be too wide."], "caution": "Some of these results are doubtful; see the notes after them.", "values": {"host_band_gap_eV": 4.64, "stable_charges": [1, 0, -1], "transition_levels": [{"charges": "+1/0", "above_valence_band_eV": 2.96, "below_conduction_band_eV": 1.67}, {"charges": "0/-1", "above_valence_band_eV": 3.71, "below_conduction_band_eV": 0.92}]}, "structure": {"cell": {"a": 9.588, "b": 8.689, "c": 10.304, "beta": 91.22}, "sites": [["Ba", "4e", 0, 0.5278, 0.25], ["Pt", "4c", 0.25, 0.25, 0], ["Cl", "8f", 0.0179, 0.1943, 0.9463], ["Cl", "8f", 0.1977, 0.4883, 0.5032], ["Cl", "8f", 0.2023, 0.2273, 0.2206]], "relaxed_in": "r²SCAN+rVV10", "starting_structure": "a guess, made by putting other elements into another crystal's structure, and relaxing or resizing it with learned potentials"}, "ground_state": {"method": "r²SCAN+rVV10", "program": "our DFT code", "energy_above_hull_meV_per_atom": 0, "magnetic_order": "none"}, "notes_on_the_results": {"notes": ["VASP then ran DD-RSH-CAM on three of the defect's structures and on the perfect cell, with the atoms held. Those are the states that were stable in r²SCAN or might become so, and the hybrid hasn't tested any other charge. The valence-band top is the perfect cell's highest level, moved by r²SCAN's step from its k-point to the true top, and the gap of 4.6 eV is DD-RSH-CAM's by our DFT code. These values leave out spin–orbit coupling, which narrows the ground state's gap by 0.04 eV. DD-RSH-CAM's share of exact exchange falls from 100% at short range to 27% at long range, which is the inverse of the crystal's electronic permittivity, and is half way between at 0.4 Å. Where a band edge is made of d levels whose shell isn't full, DD-RSH-CAM's gap can be far too wide: by 1 to 3 eV in the monoxides from MnO to NiO (Liu et al., 2020, J. Phys.: Condens. Matter 32, 015502). In our tests it is 0.7 eV too wide in TiO₂, whose shell is empty, and in LiCoO₂, whose cobalt has no moment, it is 6.5 eV where HSE06 gives 4.2.", "As the Fermi level rises through the gap, the defect's charge goes from +1 to 0, then −1. (+1/0) lies 2.96 eV above the valence-band top and 1.67 eV below the conduction-band bottom. (0/−1) lies 3.71 eV above the valence-band top and 0.92 eV below the conduction-band bottom.", "Counting from the valence-band top, the study from r²SCAN+rVV10's energies, in HSE06's gap of 3.1 eV, has (+1/0) at 2.19 eV; (0/−1) at 2.51 eV. That puts (+1/0) 0.91 eV and (0/−1) 0.59 eV below HSE06's conduction-band bottom.", "At a charge of +1, it has 2 Cl at 1.57 Å. At a charge of 0, with one unpaired electron and 63% of the atoms' spin on one Pt, it has 1 Cl at 1.35 Å. At a charge of −1, it has 1 Cl at 1.52 Å and 1 Pt at 1.67 Å, and 2 Cl atoms have moved 0.7 to 0.8 Å away from it.", "At a charge of −1, DD-RSH-CAM leaves a force of 0.8 eV/Å, net of any in the perfect cell, on an atom, so that state might gain up to some tenths of an eV by relaxing.", "In the study in r²SCAN, the last electron at a charge of −1 is bound hardly more deeply, if at all, than one that traps itself in the perfect crystal, which gains 0.52 eV with its self-interaction avoided. So it may belong or pass to the host, and that charge may not be stable.", "The remaining notes are on the crystal's structure and ground state.", "An estimate puts this formula's other structure higher. It rests on a stored DFT result in our DFT code's r²SCAN+D3, shifted by a fit to the scale of our DFT code's r²SCAN+rVV10. Only the shift depends on a structure that a learned potential relaxed."]}, "run_times": {"this_property": ["Our DFT code, r²SCAN DFPT permittivity and Born charges with their ground state (16 atoms, 36 k-points, further k-points of its own for the field's response): 23 s on 16 vCPUs (Intel Xeon).", "Our DFT code, RPA@r²SCAN dielectric matrix at one q-point with its ground state (16 atoms, 2 k-points, 1,790 empty bands, 150 eV screening cutoff): 87 s on 16 vCPUs (Intel Xeon).", "Our DFT code, DD-RSH-CAM single point (16 atoms, 30 k-points): 3.3 min on 16 vCPUs (Intel Xeon).", "Our DFT code, DD-RSH-CAM's screened stand-in single point with band energies (16 atoms, 30 k-points, bands at 1 k-point): 3.5 min on 16 vCPUs (Intel Xeon).", "Our DFT code, r²SCAN single point (16 atoms, 24 k-points): 9 s on 4 vCPUs (Intel Xeon).", "Our DFT code, r²SCAN single point (16 atoms, 96 k-points): 14 s on 16 vCPUs (Intel Xeon).", "Our DFT code, r²SCAN single point with band energies (16 atoms, 24 k-points, bands at 42 k-points): 14 s on 16 vCPUs (Intel Xeon).", "Our DFT code, r²SCAN single point with band energies, 2 runs (16 atoms): 16 s (24 k-points, bands at 5 k-points) and 18 s (48 k-points, bands at 4 k-points) on 4 vCPUs (Intel Xeon).", "Our DFT code, HSE06 single point with band energies (16 atoms, 30 k-points, bands at 1 k-point): 2.7 min on 16 vCPUs (Intel Xeon).", "Our DFT code, r²SCAN DFPT Γ-point phonons, permittivity and Born charges with their ground state (16 atoms, 36 k-points, further k-points of its own for the field's response): 1.7 min on 16 vCPUs (Intel Xeon).", "pydefect, finite-size charge corrections, 14 runs: 2 to 3 s each on 4 vCPUs (AMD EPYC), summing to 35 s.", "Its runs, timed or not, include those on the perfect crystal, and the semilocal search for the defect's structures."]}}